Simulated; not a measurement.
{"formula": "C6H10N2O2", "space_group": "P-1", "property": "orbital make-up of the electronic states", "method": {"name": "r²SCAN+rVV10, with Löwdin's projections of the states", "program": "our DFT code", "known_error": "In our tests on 61 crystals, our DFT code and VASP agreed within 0.05 eV on a centre and 1 point on a share nine times in ten, but another choice of orbitals often changes a share by 10 to 60% of itself, and typically moves a centre by 0.1 eV, or by 0.3 for an early metal's d and 0.7 for a metal's p."}, "notes": ["Our DFT code projects the states on free atoms' orbitals, made orthogonal by Löwdin's method, and our own script averages over energy, so counts and shares are approximate.", "A shell's centre is the mean energy of the middle 80% of its filled states, over all its element's atoms, and its marks are the means around their 10% and 90% points. Its count includes its share of the bonds, so a formally empty shell has one too.", "What a shell has below the lowest energy that is counted, as in the 2s bands of N, O and F, is left out, so its count can be short.", "Energies are from the valence-band top, and states are counted down to −12 eV. A shell may have gaps between its marks, so its centre is a mean and needn't be a level. Weight in a distant band can pull a mark far out, and the centre too.", "The shares of the highest filled and the lowest empty state are means over any states that are degenerate with them. Those within 0.3 eV can differ, since a flatter band nearby can outweigh that state.", "The rest of the states lies in shells that aren't named, such as most elements' outer s, or in no orbital, as between the atoms.", "The remaining notes are on the crystal's structure and ground state.", "In a crystal of molecules, the gap in r²SCAN+rVV10 was typically 35 to 45% narrower than by G₀W₀ in our tests."], "caution": "The crystal's structure or ground state is in some doubt; see the notes after the results.", "values": {"filled_shells": {"C 2p": {"electrons_per_atom": 2.6, "centre_eV": -5.03, "lower_mark_eV": -8.5, "upper_mark_eV": -2.5}, "H 1s": {"electrons_per_atom": 0.6, "centre_eV": -5.36, "lower_mark_eV": -9.2, "upper_mark_eV": -2.1}, "O 2p": {"electrons_per_atom": 4.7, "centre_eV": -2.89, "lower_mark_eV": -6.6, "upper_mark_eV": -0.5}, "N 2p": {"electrons_per_atom": 3.7, "centre_eV": -4.92, "lower_mark_eV": -9.4, "upper_mark_eV": -0.6}}, "shares_within_0.3_eV_of_the_valence_band_top_percent": {"O 2p": 39, "N 2p": 35, "C 2p": 14, "H 1s": 9, "the rest": 3}, "shares_within_0.3_eV_of_the_conduction_band_bottom_percent": {"C 2p": 48, "O 2p": 18, "N 2p": 12, "H 1s": 12, "the rest": 9}, "shares_of_the_highest_filled_state_percent": {"O 2p": 39, "N 2p": 36, "C 2p": 14, "H 1s": 8, "the rest": 3}, "shares_of_the_lowest_empty_state_percent": {"C 2p": 48, "O 2p": 19, "H 1s": 13, "N 2p": 12, "the rest": 8}}, "structure": {"cell": {"a": 6.287, "b": 6.438, "c": 8.113, "alpha": 80.55, "beta": 78.62, "gamma": 89.25}, "sites": [["C", "2i", 0.0195, 0.2358, 0.2026], ["C", "2i", 0.0594, 0.1246, 0.6633], ["C", "2i", 0.1572, 0.9361, 0.7554], ["C", "2i", 0.2298, 0.1158, 0.2158], ["C", "2i", 0.3031, 0.751, 0.3577], ["C", "2i", 0.3929, 0.6557, 0.1983], ["H", "2i", 0.0073, 0.6573, 0.7043], ["H", "2i", 0.0275, 0.329, 0.0769], ["H", "2i", 0.2148, 0.6234, 0.4509], ["H", "2i", 0.1969, 0.9806, 0.8707], ["H", "2i", 0.3201, 0.0871, 0.0916], ["H", "2i", 0.3092, 0.8935, 0.6787], ["H", "2i", 0.3379, 0.1972, 0.2753], ["H", "2i", 0.3228, 0.4098, 0.7201], ["H", "2i", 0.3551, 0.5137, 0.9043], ["H", "2i", 0.4352, 0.8074, 0.4096], ["O", "2i", 0.1554, 0.2903, 0.5894], ["O", "2i", 0.2848, 0.6593, 0.0862], ["N", "2i", 0.1542, 0.9156, 0.3231], ["N", "2i", 0.4152, 0.436, 0.8049]], "relaxed_in": "r²SCAN+rVV10", "starting_structure": "a measured one from the Crystallography Open Database"}, "ground_state": {"method": "r²SCAN+rVV10", "program": "our DFT code", "energy_above_hull_meV_per_atom": 115, "magnetic_order": "none"}, "notes_on_the_results": {"notes": ["The remaining notes are on the crystal's structure and ground state.", "Its volume ends 5% smaller than in the measured structure from which it began. The calculation leaves out thermal and zero-point expansion.", "Learned potentials relaxed some other structures of this formula and put them higher, and DFT didn't calculate them, so one may still be lower."]}, "run_times": {"this_property": ["Our DFT code, r²SCAN+rVV10 single point with density of states (40 atoms, 4×4×4 k-mesh, 567-point k-mesh for the density of states): 47 s on 16 vCPUs (AMD EPYC)."]}}